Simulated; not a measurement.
{"formula": "Na2Al2SnS6", "space_group": "C2/m", "property": "band gap", "method": {"name": "HSE06, without phonons or spin–orbit coupling, but for the values that name the coupling", "program": "dft", "known_error": "In our tests on 150 semiconductors to which it gave 1 to 4 eV, HSE06 missed the measured gap by 0.3 eV on average, and was up to about 1 eV too narrow in ionic ones."}, "notes": ["HSE06's band edges were sought on its k-mesh, at points where the ground state's bands lie at or near their edges, and where its own levels pointed to a narrower gap. So a place that symmetry doesn't fix is usually taken from those bands, and is only rough.", "The change that spin–orbit coupling makes to the gap is from HSE06 made self-consistent with it.", "Coordinates of k are in the reciprocal axes of the conventional cell."], "structure": {"cell": {"a": 6.175, "b": 10.771, "c": 7.042, "beta": 106.55}, "sites": [["Na", "4g", 0, 0.1632, 0], ["Al", "4h", 0, 0.331, 0.5], ["Sn", "2c", 0, 0, 0.5], ["S", "4i", 0.2799, 0, 0.2982], ["S", "8j", 0.2381, 0.174, 0.7036]], "relaxed_in": "r²SCAN", "starting_structure": "a calculated one from the Alexandria database"}, "values": {"band_gap_eV": 2.63, "gap_type": "indirect", "valence_top_at": "near k = (0.13, 0.41, −0.32)", "conduction_bottom_at": "zone-boundary point k = (0, 1, 0)", "least_direct_gap_eV": 2.85, "least_direct_gap_at": "zone-boundary point k = (0, 1, 0)", "band_gap_with_spin_orbit_eV": 2.63, "least_direct_gap_with_spin_orbit_eV": 2.85}, "ground_state": {"method": "r²SCAN", "program": "dft", "energy_above_hull_meV_per_atom": 18, "band_gap_eV": 2.13, "band_gap_with_spin_orbit_eV": 2.13, "magnetic_order": "none"}, "run_times": {"this_property": ["HSE06 single point with band energies, 2 runs (11 atoms): 6 s (45 k-points, bands at 9 k-points) and 11 s (3×3×3 k-mesh, bands at 2 k-points) on 16 vCPUs.", "HSE06+SOC single point with band energies (11 atoms, 3×3×3 k-mesh, bands at 2 k-points): 71 s on 16 vCPUs (Intel Xeon).", "Together these used 23 vCPU-minutes."]}}